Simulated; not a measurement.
{"formula": "CuP4Se3I", "space_group": "Cmce", "property": "Bader charges", "method": {"name": "r²SCAN+rVV10, with Bader's analysis of the density", "program": "our DFT code", "known_error": "In our tests on over 100 crystals, our DFT code's and VASP's mean charges of an element differed by 0.01 e in the median, and by about 0.3 e at most, in perchlorates, where our DFT code's match a calculation with all the electrons."}, "notes": ["Sites are numbered by element in the order of the structure's list, and are given only where an element's atoms differ by 0.05 e or more.", "A Bader charge is not an oxidation state: in a salt it's usually smaller, and in an alloy it also counts how the atoms share the space.", "Our own script averages the atoms' charges, and gives any maximum of the density on a bond between two like atoms of a non-metal or metalloid to those atoms.", "The values leave out spin–orbit coupling.", "The remaining notes are on the crystal's structure and ground state.", "r²SCAN binds monovalent Cu in halides too weakly against divalent Cu and the metal, by 0.3 to 0.5 eV for each Cu atom in our tests against measurement. So it makes the real CuCl, CuBr and CuI unstable, and halides with less Cu too stable.", "r²SCAN+rVV10 puts Cu's and Ag's filled d levels too high, so such a compound's gap is typically 0.6 to 1.1 eV too narrow, and can close."], "structure": {"cell": {"a": 7.731, "b": 22.562, "c": 10.627}, "sites": [["Cu", "8d", 0.1978, 0, 0], ["P", "8f", 0, 0.1161, 0.2862], ["P", "8f", 0, 0.2201, 0.5304], ["P", "16g", 0.1437, 0.0805, 0.4557], ["Se", "8f", 0, 0.215, 0.3174], ["Se", "16g", 0.2234, 0.1586, 0.5728], ["I", "8f", 0, 0.0337, 0.8132]], "relaxed_in": "r²SCAN+rVV10", "starting_structure": "a calculated one from the Materials Project"}, "values": {"mean_charges_e": {"Cu": 0.38, "P": 0.18, "Se": -0.22, "I": -0.42}, "charges_of_unlike_sites_e": {"P1": 0.18, "P2": 0.37, "P3": 0.08}, "mean_basin_volumes_Å3": {"Cu": 14.8, "P": 21.0, "Se": 30.7, "I": 40.5}}, "ground_state": {"method": "r²SCAN+rVV10", "program": "our DFT code", "energy_above_hull_meV_per_atom": 29, "magnetic_order": "none"}, "run_times": {"this_property": ["Our DFT code, r²SCAN+rVV10 single point with Bader charges (36 atoms, 48 k-points): 41 s on 16 vCPUs (AMD EPYC)."]}}